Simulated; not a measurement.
{"formula": "CaAu(SeO3)2", "space_group": "C2/c", "property": "Mössbauer parameters", "of": {"nucleus": "197Au"}, "method": {"name": "r²SCAN", "program": "dft", "known_error": "Those of linear gold(I) were 11 to 38% too small, and those of square-planar gold(III) up to 1.9 mm/s off, most of all where the measured one is near zero. These runs use the DFT code's usual PAW data, as the ground state did."}, "notes": ["The hyperfine field rests on the calculated magnetic order, leaves out its orbital and dipolar parts, which can be as large, and isn't given as a value. It has hardly been tested at this nucleus, and may be several times off.", "Spin–orbit coupling is left out, which can move the gradients at and beside Au. In our tests it moved some heavy elements' by next to nothing, and Bi's in Bi₂Se₃ by over half.", "The gradients are those of the magnetic state, whose order, uneven filling of the orbitals or slight distortion can give a site a gradient or an asymmetry that the structure's symmetry forbids.", "The line was fitted to shifts from −1.47 to +2.45 mm/s, so one outside that range may be further off.", "The remaining notes are on the crystal's structure and ground state.", "r²SCAN can choose the wrong magnetic order, or give one to a crystal that really has none."], "caution": "The crystal's structure or ground state is in some doubt; see the notes after the results.", "values": {"sites": {"Au": {"isomer_shift_mm_per_s": null, "quadrupole_splitting_mm_per_s": 2.21, "Vzz_1e21_V_per_m2": 20.0, "asymmetry": 0.51, "Vzz_axis": "at 87° to its shortest bond (to O)", "contact_hyperfine_field_T": null}}}, "structure": {"cell": {"a": 7.769, "b": 5.279, "c": 14.976, "beta": 92.55}, "sites": [["Ca", "4e", 0, 0.0724, 0.25], ["Au", "4a", 0, 0, 0], ["Se", "8f", 0.1341, 0.5024, 0.1084], ["O", "8f", -0.0315, 0.2101, 0.878], ["O", "8f", 0.0419, 0.2988, 0.4023], ["O", "8f", 0.2008, 0.4332, 0.2127]], "relaxed_in": "r²SCAN", "starting_structure": "a calculated one from the Open Quantum Materials Database"}, "ground_state": {"method": "r²SCAN", "program": "dft", "energy_above_hull_meV_per_atom": 88, "magnetic_order": "antiferromagnetic"}, "notes_on_the_results": {"notes": ["The parameters are for atoms at rest. Velocities are for the γ ray of 77.3 keV. The splitting has the sign of eQVzz, for the ground level's tabulated quadrupole moment Q of +547 mb (Stone, IAEA, INDC(NDS)-0833, 2021).", "At Au the isomer shift comes out as −2.29 mm/s.", "At Au the calculation gives a contact hyperfine field of size 138.3 T.", "By Löwdin's projections in the DFT code, Au's d orbitals hold 9.34 electrons, and dxy + dx²−y² − (dxz + dyz)/2 − dz² is −0.42, with z along the axis of Vzz. These counts move charge from anions to cations, so they compare only between sites with like neighbours, and to about 0.03 electron. A positive imbalance makes Vzz more positive, but uneven p orbitals, which aren't counted, often outweigh it.", "The isomer shift is against a source in Pt, from the density at the nucleus by a straight line that is fitted to the measured shifts of 12 sites. It misses those by nearly a fifth of their range, so the shift isn't given as a value.", "The remaining notes are on the crystal's structure and ground state.", "Without a U, the gap in r²SCAN of a compound with moments on an open d shell can be several times too narrow."]}, "run_times": {"this_property": ["r²SCAN single point with electric field gradients (40 atoms, 64 k-points, spin-polarised): 2.2 min on 16 vCPUs (Intel Xeon).", "r²SCAN single point (40 atoms, 64 k-points, spin-polarised): 82 s on 16 vCPUs (AMD EPYC).", "Together these used 57 vCPU-minutes."]}}